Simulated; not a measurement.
{"formula": "SrCl6F2", "space_group": "P-1", "property": "orbital make-up of the electronic states", "method": {"name": "r²SCAN+rVV10, with Löwdin's projections of the states", "program": "our DFT code", "known_error": "In our tests on 61 crystals, our DFT code and VASP agreed within 0.05 eV on a centre and 1 point on a share nine times in ten, but another choice of orbitals often changes a share by 10 to 60% of itself, and typically moves a centre by 0.1 eV, or by 0.3 for an early metal's d and 0.7 for a metal's p."}, "notes": ["Our DFT code projects the states on free atoms' orbitals, made orthogonal by Löwdin's method, and our own script averages over energy, so counts and shares are approximate.", "A shell's centre is the mean energy of the middle 80% of its filled states, over all its element's atoms, and its marks are the means around their 10% and 90% points. Its count includes its share of the bonds, so a formally empty shell has one too.", "What a shell has below the lowest energy that is counted, as in the 2s bands of N, O and F, is left out, so its count can be short.", "Energies are from the valence-band top, and states are counted down to −12 eV. A shell may have gaps between its marks, so its centre is a mean and needn't be a level. Weight in a distant band can pull a mark far out, and the centre too.", "The shares of the highest filled and the lowest empty state are means over any states that are degenerate with them. Those within 0.3 eV can differ, since a flatter band nearby can outweigh that state.", "The rest of the states lies in shells that aren't named, such as most elements' outer s, or in no orbital, as between the atoms. Most metals' empty p shells aren't projected on, so their neighbours' counts and shares take in part of that weight.", "The empty d shell of Sr is projected on for the shares, and not for the counts.", "The d shell of Sr is wide enough to take in part of the neighbours' states, so its weight in the filled states can be too high.", "The remaining notes are on the crystal's structure and ground state.", "The gap of a halide in r²SCAN+rVV10 is typically 25 to 35% too narrow, by our tests."], "caution": "The crystal's structure or ground state is in some doubt; see the notes after the results.", "values": {"filled_shells": {"Cl 3p": {"electrons_per_atom": 4.9, "centre_eV": -2.56, "lower_mark_eV": -5.5, "upper_mark_eV": -0.4}, "F 2p": {"electrons_per_atom": 5.7, "centre_eV": -2.4, "lower_mark_eV": -3.4, "upper_mark_eV": -1.8}}, "shares_within_0.3_eV_of_the_valence_band_top_percent": {"Cl 3p": 97, "F 2p": 2, "the rest": 1}, "shares_within_0.3_eV_of_the_conduction_band_bottom_percent": {"Cl 3p": 88, "the rest": 12}, "shares_of_the_highest_filled_state_percent": {"Cl 3p": 97, "F 2p": 1, "the rest": 2}, "shares_of_the_lowest_empty_state_percent": {"Cl 3p": 87, "the rest": 13}}, "structure": {"cell": {"a": 4.021, "b": 4.334, "c": 15.324, "alpha": 77.28, "beta": 74.34, "gamma": 58.28}, "sites": [["Sr", "1a", 0, 0, 0], ["Cl", "2i", -0.14, 0.8467, 0.6979], ["Cl", "2i", 0.4691, 0.2106, 0.5251], ["Cl", "2i", 0.0832, 0.6244, 0.8142], ["F", "2i", 0.3678, 0.3544, 0.951]], "relaxed_in": "r²SCAN+rVV10", "starting_structure": "a calculated one from the Alexandria database"}, "ground_state": {"method": "r²SCAN+rVV10", "program": "our DFT code", "energy_above_hull_meV_per_atom": 106, "magnetic_order": "none"}, "notes_on_the_results": {"notes": ["The remaining notes are on the crystal's structure and ground state.", "The crystal's relaxation moved far from the starting structure.", "Started from a learned potential's guess instead, DFT relaxes the crystal into another form, with space group P-1 and 23.81 Å³ per atom, which is 43 meV per atom lower.", "Another structure of this formula, one from Alexandria in space group P-1 too but with its atoms arranged differently, lies 43 meV per atom below the crystal."]}, "run_times": {"this_property": ["Our DFT code, r²SCAN+rVV10 single point with density of states, 2 runs (9 atoms, 147 k-points, 900-point k-mesh for the density of states): 35 to 39 s each on 16 vCPUs (Intel Xeon).", "Of these, the runs added for the analysis of the shells (methods run: r²SCAN+rVV10) used 9.3 vCPU-minutes.", "Of these, the runs added for the analysis of the band edges (methods run: r²SCAN+rVV10) used 10 vCPU-minutes.", "A calculation may also rest on runs that weren't added for it."]}}